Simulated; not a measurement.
{"formula": "Ta2Sb5S12", "space_group": "C2/m", "property": "orbital make-up of the electronic states", "method": {"name": "r²SCAN+rVV10, with Löwdin's projections of the states", "program": "our DFT code", "known_error": "In our tests on 61 crystals, our DFT code and VASP agreed within 0.05 eV on a centre and 1 point on a share nine times in ten, but another choice of orbitals often changes a share by 10 to 60% of itself, and typically moves a centre by 0.1 eV, or by 0.3 for an early metal's d and 0.7 for a metal's p."}, "notes": ["Our DFT code projects the states on free atoms' orbitals, made orthogonal by Löwdin's method, and our own script averages over energy, so counts and shares are approximate.", "A shell's centre is the mean energy of the middle 80% of its filled states, over all its element's atoms, and its marks are the means around their 10% and 90% points. Its count includes its share of the bonds, so a formally empty shell has one too.", "Energies are from the Fermi level, and states are counted down to −17 eV. A shell may have gaps between its marks, so its centre is a mean and needn't be a level. Weight in a distant band can pull a mark far out, and the centre too.", "Densities of states are of both spins, and are converged to about 5%, except beside narrow peaks and in dips. Those at the Fermi level are averaged over about 0.1 eV, so beside a steep edge they take in its tail.", "The rest of the states lies in shells that aren't named, such as most elements' outer s, or in no orbital, as between the atoms. Most metals' empty p shells aren't projected on, so their neighbours' counts and shares take in part of that weight.", "These states are calculated without spin–orbit coupling, which would split Sb 5p and Ta 5d."], "structure": {"cell": {"a": 19.659, "b": 6.989, "c": 6.548, "beta": 95.47}, "sites": [["Ta", "4g", 0, 0.2444, 0], ["Sb", "2c", 0, 0, 0.5], ["Sb", "4i", 0.1956, 0, 0.577], ["Sb", "4i", 0.3304, 0, 0.0105], ["S", "4i", 0.0727, 0, 0.1802], ["S", "4i", 0.4309, 0, 0.8045], ["S", "8j", 0.0747, 0.2567, 0.7269], ["S", "8j", 0.2274, 0.2545, 0.2467]], "relaxed_in": "r²SCAN+rVV10", "starting_structure": "a calculated one from the Alexandria database"}, "values": {"filled_shells": {"Ta 5d": {"electrons_per_atom": 3.6, "centre_eV": null, "lower_mark_eV": null, "upper_mark_eV": -1.1}, "Sb 5s": {"electrons_per_atom": 1.9, "centre_eV": -9.1, "lower_mark_eV": -14.4, "upper_mark_eV": -2.2}, "Sb 5p": {"electrons_per_atom": 2.3, "centre_eV": null, "lower_mark_eV": null, "upper_mark_eV": -2.3}, "S 3p": {"electrons_per_atom": 4.6, "centre_eV": -3.67, "lower_mark_eV": -6.6, "upper_mark_eV": -1.7}}, "states_at_the_fermi_level_per_eV_per_atom": 0.18, "mean_states_per_eV_per_atom_in_ranges_from_the_fermi_level": {"−1.5 to 0 eV": 0.19, "−0.3 to 0 eV": 0.11, "0 to 0.3 eV": 0.25, "0 to 1.5 eV": 0.43}, "shares_at_the_fermi_level_percent": {"Sb 5p": 38, "Ta 5d": 29, "S 3p": 24, "Sb 5s": 1, "the rest": 8}, "states_at_the_fermi_level_per_eV_per_atom_of_its_element": {"Ta 5d": 0.49, "Sb 5s": 0.01, "Sb 5p": 0.25, "S 3p": 0.068}}, "ground_state": {"method": "r²SCAN+rVV10", "program": "our DFT code", "energy_above_hull_meV_per_atom": 109, "magnetic_order": "none"}, "notes_on_the_results": {"notes": ["Part of Ta 5d lies far down, among the s bands, which pull its lower mark down to −11.1 eV, and can pull its centre too, which comes out at −4.40 eV, so neither is given as a value.", "Part of Sb 5p lies far down, among the s bands, which pull its lower mark down to −13.6 eV, and can pull its centre too, which comes out at −5.59 eV, so neither is given as a value.", "Within 1.5 eV of the Fermi level the density of states, per eV and atom and averaged over about 0.1 eV, is highest (0.70) at the upper end of that range. Unaveraged, it is under 0.002, as in a gap or a very light band, from about −0.83 to −0.58 eV."]}, "run_times": {"this_property": ["Our DFT code, r²SCAN+rVV10 single point with density of states (19 atoms, 6×6×6 k-mesh, 10×10×10 k-mesh for the density of states): 1.7 min on 16 vCPUs (AMD EPYC)."]}}